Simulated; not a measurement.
{"formula": "Ca2MgAsP", "space_group": "Cmc2_1", "property": "Seebeck coefficient against doping and temperature", "of": {"carriers": "electrons"}, "method": {"name": "Boltzmann equation at a constant relaxation time, on HSE06's bands with spin–orbit coupling, as our own script fitted them to its levels and r²SCAN's", "program": "The DFT code and BoltzTraP2 26.3.1", "known_error": "In our only tests with gaps over 1 eV in r²SCAN, on three oxides and TiCoSb, whose gaps reach 2.2 eV, it fell short of all 14 measured coefficients, typically by a third."}, "notes": ["BoltzTraP2 interpolated the bands from 194 k-points that symmetry leaves distinct, and misses further points near the edges by about 3 meV.", "Each mass is that of one parabolic band with as many electrons and the same conductivity or Seebeck coefficient.", "The values without an axis are for grains of all orientations side by side.", "While one sign of carrier conducts, the coefficient depends on how the relaxation time changes with energy, and not on its length. The second set of values has scattering in proportion to the density of states, which in doped crystals missed measurements by more, nearly always falling short, and sometimes had the wrong sign.", "Doping only moves the Fermi level in the static crystal's bands, which is crude at 10²¹ per cm³. Phonon drag and polarons are left out, and whether the crystal can be so doped or so heated isn't calculated.", "The remaining notes are on the crystal's structure and ground state.", "The gap in r²SCAN is typically 20 to 30% too narrow, by our tests."], "structure": {"cell": {"a": 4.219, "b": 15.943, "c": 7.286}, "sites": [["Ca", "4a", 0, 0.0388, 0], ["Ca", "4a", 0, 0.2051, 0.35], ["Mg", "4a", 0, 0.4016, 0.1576], ["As", "4a", 0, 0.4375, 0.7951], ["P", "4a", 0, 0.1755, 0.7465]], "relaxed_in": "r²SCAN", "starting_structure": "a calculated one from the Open Quantum Materials Database"}, "values": {"net_doping_per_cm3": [1e+18, 1e+19, 1e+20, 1e+21], "seebeck_coefficient_microvolt_per_K": {"300 K": [-410, -218, -71, -39], "600 K": [-504, -308, -138, -69], "900 K": [-575, -379, -201, -96]}, "seebeck_coefficient_with_scattering_by_density_of_states_microvolt_per_K": {"300 K": [-359, -173, -40, 0], "600 K": [-446, -251, -77, 12], "900 K": [-497, -300, -114, 6]}, "seebeck_coefficient_by_axis_microvolt_per_K": {"a": {"300 K": [-409, -218, -71, -36], "600 K": [-502, -307, -136, -64], "900 K": [-571, -375, -196, -89]}, "b": {"300 K": [-411, -220, -70, -24], "600 K": [-503, -307, -134, -42], "900 K": [-566, -370, -188, -65]}, "c": {"300 K": [-412, -221, -73, -56], "600 K": [-512, -317, -153, -99], "900 K": [-602, -407, -235, -134]}}, "conductivity_over_relaxation_time_1e18_per_ohm_m_s": {"300 K": [0.076, 0.75, 6.9, 42], "600 K": [0.07, 0.7, 6.4, 40], "900 K": [0.062, 0.61, 5.7, 37]}, "conductivity_over_relaxation_time_by_axis_1e18_per_ohm_m_s": {"a": {"300 K": [0.17, 1.7, 15, 85], "600 K": [0.16, 1.5, 14, 81], "900 K": [0.14, 1.3, 12, 76]}, "b": {"300 K": [0.029, 0.28, 2.7, 15], "600 K": [0.027, 0.26, 2.4, 13], "900 K": [0.023, 0.23, 2.1, 11]}, "c": {"300 K": [0.029, 0.29, 2.7, 25], "600 K": [0.028, 0.28, 2.6, 24], "900 K": [0.026, 0.26, 2.5, 24]}}, "fermi_level_above_the_conduction_band_bottom_eV": {"300 K": [-0.06, 0.01, 0.14, 0.41], "600 K": [-0.17, -0.05, 0.12, 0.4], "900 K": [-0.32, -0.14, 0.07, 0.37]}, "conductivity_mass_in_electron_masses": {"300 K": [0.37, 0.38, 0.41, 0.68], "600 K": [0.4, 0.41, 0.44, 0.71], "900 K": [0.46, 0.46, 0.5, 0.76]}, "seebeck_mass_in_electron_masses": {"300 K": [0.52, 0.52, 0.53, 1.3], "600 K": [0.54, 0.55, 0.59, 1.2], "900 K": [0.63, 0.63, 0.69, 1.1]}, "highest_power_factor_over_relaxation_time_1e10_W_per_m_K2_s": {"300 K": 6.4, "600 K": 19, "900 K": 35}, "doping_at_that_power_factor_per_cm3": {"300 K": 8e+20, "600 K": 9e+20, "900 K": 9e+20}, "seebeck_coefficient_at_that_power_factor_microvolt_per_K": {"300 K": -42, "600 K": -73, "900 K": -102}, "with_a_coefficient_of_at_least_100_microvolt_per_K": {"highest_power_factor_over_relaxation_time_1e10_W_per_m_K2_s": {"300 K": 4.2, "600 K": 14}, "doping_at_that_power_factor_per_cm3": {"300 K": 3e+19, "600 K": 2e+20}, "seebeck_coefficient_at_that_power_factor_microvolt_per_K": {"300 K": -134, "600 K": -100}}, "gap_of_these_bands_eV": 1.97}, "ground_state": {"method": "r²SCAN", "program": "dft", "energy_above_hull_meV_per_atom": 0, "magnetic_order": "none"}, "notes_on_the_results": {"notes": ["The bands are r²SCAN's, corrected by a fit to HSE06's own levels at 54 k-points. Near the edges the fit misses a point that is left out of it by about 6 meV, on average.", "The bands have a gap of 1.97 eV, against a gap of 1.65 eV in r²SCAN with spin–orbit coupling.", "Within 0.3 eV of their bottom, the conduction bands have minima at the zone-boundary point k = (0, 1, 0) (one valley). Here k is in the reciprocal axes of the conventional cell. Valleys with a barrier of under 15 meV between them count as one.", "The highest power factor is sought among the dopings of 10¹⁷ to 10²¹ per cm³ that give the coefficient the carriers' own sign, and leave the Fermi level within 0.5 eV of the gap. At 300 and 600 K its coefficient is under 100 μV/K in size, so the carriers' own conduction of heat would leave a poor thermoelectric."]}, "run_times": {"this_property": ["r²SCAN+SOC single point with band energies, 5 runs (10 atoms, 48 k-points): from 11 s (bands at 4 k-points) to 47 s (bands at 98 k-points) on 16 vCPUs (AMD EPYC), summing to 2.3 min.", "Gaussian-process model of a hybrid's correction to the bands, 4 runs: 2 to 4 s each on 4 vCPUs (AMD EPYC), summing to 11 s.", "HSE06+SOC single point with band energies, 3 runs (10 atoms, 36 k-points, light settings): from 2.3 min (bands at 12 k-points) to 3.6 min (bands at 18 k-points) on 16 vCPUs (AMD EPYC), summing to 8.2 min.", "BoltzTraP2, band interpolation and Boltzmann transport (10 atoms, 20 bands, 194 irreducible k-points): 7 s on 4 vCPUs (AMD EPYC).", "BoltzTraP2, band interpolation and search for valleys (10 atoms, 20 bands, 194 irreducible k-points): 3 s on 4 vCPUs (AMD EPYC).", "Together these used 2.8 vCPU-hours."]}}